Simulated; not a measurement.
{"formula": "C4H17B11", "space_group": "P2_1/m", "property": "electric field gradients and quadrupole couplings", "method": {"name": "r²SCAN+rVV10", "program": "dft", "known_error": "In our tests on 74 crystals, 83 quadrupole couplings of various elements lay typically 10% from the measured ones, and within 25% four times in five, though small ones can be far off."}, "notes": ["The gradients are for atoms at rest. Vzz is the tensor's principal value of largest size. A coupling is the size of eQVzz/h, for the isotope's tabulated quadrupole moment Q (Stone, IAEA, INDC(NDS)-0833, 2021). A site's number counts its element's sites in the structure's order.", "Our tests had no ²H. Where water or a CH₃, NH₃ or NH₄ group turns, a measured coupling is an average, and can be far smaller.", "The remaining notes are on the crystal's structure and ground state.", "In a crystal of molecules, the gap in r²SCAN+rVV10 was typically 35 to 45% narrower than by G₀W₀ in our tests."], "values": {"sites": {"C1": {"Vzz_1e21_V_per_m2": 1.63, "asymmetry": 0.37}, "C2": {"Vzz_1e21_V_per_m2": 3.91, "asymmetry": 0.17}, "H1": {"Vzz_1e21_V_per_m2": 2.0, "asymmetry": 0.01, "isotope": "2H", "quadrupole_coupling_size_MHz": 0.138, "highest_NQR_line_MHz": 0.104}, "H2": {"Vzz_1e21_V_per_m2": 2.0, "asymmetry": 0.03, "isotope": "2H", "quadrupole_coupling_size_MHz": 0.138, "highest_NQR_line_MHz": 0.104}, "H3": {"Vzz_1e21_V_per_m2": 2.0, "asymmetry": 0.02, "isotope": "2H", "quadrupole_coupling_size_MHz": 0.139, "highest_NQR_line_MHz": 0.105}, "H4": {"Vzz_1e21_V_per_m2": 2.76, "asymmetry": 0.05, "isotope": "2H", "quadrupole_coupling_size_MHz": 0.191, "highest_NQR_line_MHz": 0.145}, "H5": {"Vzz_1e21_V_per_m2": 2.01, "asymmetry": 0.03, "isotope": "2H", "quadrupole_coupling_size_MHz": 0.139, "highest_NQR_line_MHz": 0.105}, "H6": {"Vzz_1e21_V_per_m2": 2.73, "asymmetry": 0.04, "isotope": "2H", "quadrupole_coupling_size_MHz": 0.189, "highest_NQR_line_MHz": 0.143}, "H7": {"Vzz_1e21_V_per_m2": 2.82, "asymmetry": 0.05, "isotope": "2H", "quadrupole_coupling_size_MHz": 0.195, "highest_NQR_line_MHz": 0.148}, "H8": {"Vzz_1e21_V_per_m2": 2.02, "asymmetry": 0.02, "isotope": "2H", "quadrupole_coupling_size_MHz": 0.14, "highest_NQR_line_MHz": 0.105}, "H9": {"Vzz_1e21_V_per_m2": 2.03, "asymmetry": 0.02, "isotope": "2H", "quadrupole_coupling_size_MHz": 0.141, "highest_NQR_line_MHz": 0.106}, "H10": {"Vzz_1e21_V_per_m2": 2.01, "asymmetry": 0.03, "isotope": "2H", "quadrupole_coupling_size_MHz": 0.139, "highest_NQR_line_MHz": 0.106}, "B1": {"Vzz_1e21_V_per_m2": -1.23, "asymmetry": 0.04, "Vzz_axis": "towards a neighbouring H", "isotope": "11B", "quadrupole_coupling_size_MHz": 1.2, "highest_NQR_line_MHz": 0.602}, "B2": {"Vzz_1e21_V_per_m2": -1.09, "asymmetry": 0.55, "Vzz_axis": "towards a neighbouring H", "isotope": "11B", "quadrupole_coupling_size_MHz": 1.07, "highest_NQR_line_MHz": 0.563}, "B3": {"Vzz_1e21_V_per_m2": -2.27, "asymmetry": 0.35, "Vzz_axis": "at 15° to the line to its nearest atom, an H", "isotope": "11B", "quadrupole_coupling_size_MHz": 2.23, "highest_NQR_line_MHz": 1.14}, "B4": {"Vzz_1e21_V_per_m2": -1.92, "asymmetry": 0.68, "Vzz_axis": "at 14° to the line to its nearest atom, an H", "isotope": "11B", "quadrupole_coupling_size_MHz": 1.88, "highest_NQR_line_MHz": 1.01}, "B5": {"Vzz_1e21_V_per_m2": -1.26, "asymmetry": 0.49, "Vzz_axis": "towards a neighbouring H", "isotope": "11B", "quadrupole_coupling_size_MHz": 1.23, "highest_NQR_line_MHz": 0.641}, "B6": {"Vzz_1e21_V_per_m2": -1.61, "asymmetry": 0.59, "Vzz_axis": "at 18° to the line to its nearest atom, an H", "isotope": "11B", "quadrupole_coupling_size_MHz": 1.58, "highest_NQR_line_MHz": 0.832}, "B7": {"Vzz_1e21_V_per_m2": -1.27, "asymmetry": 0.79, "Vzz_axis": "towards a neighbouring H", "isotope": "11B", "quadrupole_coupling_size_MHz": 1.25, "highest_NQR_line_MHz": 0.687}}}, "structure": {"cell": {"a": 6.871, "b": 11.144, "c": 7.871, "beta": 115.11}, "sites": [["C", "4f", 0.1495, 0.1212, 0.2537], ["C", "4f", 0.2255, 0.1856, 0.4377], ["H", "2e", 0.013, 0.25, 0.8461], ["H", "2e", 0.513, 0.25, 0.1109], ["H", "2e", 0.608, 0.25, 0.5165], ["H", "4f", 0.0071, 0.6555, 0.8437], ["H", "4f", 0.0656, 0.6137, 0.4903], ["H", "4f", 0.2616, 0.1368, 0.1904], ["H", "4f", 0.137, 0.0253, 0.2719], ["H", "4f", 0.3016, 0.0298, 0.8947], ["H", "4f", 0.2805, 0.6181, 0.1188], ["H", "4f", 0.3782, 0.0049, 0.5698], ["B", "2e", 0.1527, 0.25, 0.7945], ["B", "2e", 0.4359, 0.25, 0.9437], ["B", "2e", 0.4918, 0.25, 0.5927], ["B", "4f", 0.1006, 0.1626, 0.5965], ["B", "4f", 0.312, 0.1195, 0.8176], ["B", "4f", 0.3546, 0.1027, 0.6168], ["B", "4f", 0.4449, 0.6722, 0.1834]], "relaxed_in": "r²SCAN+rVV10", "starting_structure": "a measured one from the Crystallography Open Database"}, "ground_state": {"method": "r²SCAN+rVV10", "program": "dft", "energy_above_hull_meV_per_atom": 67, "magnetic_order": "none"}, "notes_on_the_results": {"notes": ["By Löwdin's projections, B3's p orbital along the axis of Vzz holds 0.98 electrons, and the two across it 0.61 each on average; B4's p orbital along the axis of Vzz holds 0.98 electrons, and the two across it 0.65 each on average; B6's p orbital along the axis of Vzz holds 0.98 electrons, and the two across it 0.68 each on average. These counts move charge from anions to cations, so they compare only between sites with like neighbours, and to about 0.03 electron. In our tests such counts followed large changes of a gradient, but not always those of about 10%.", "The remaining notes are on the crystal's structure and ground state.", "Its volume ends 9% smaller than in the measured structure from which it began. The calculation leaves out thermal and zero-point expansion."]}, "run_times": {"this_property": ["r²SCAN+rVV10 single point with electric field gradients (64 atoms, 90 k-points): 17 s on 16 vCPUs (AMD EPYC).", "r²SCAN+rVV10 single point (64 atoms, 90 k-points): 34 s on 16 vCPUs (AMD EPYC).", "Together these used 14 vCPU-minutes."]}}